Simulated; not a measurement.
{"conductor": "Ir (fcc)", "space_group": "Fm-3m (225)", "shape": "a free-standing (110) film", "atoms_in_the_bare_cut's_repeat": "Ir5", "cover_on_the_upper_face": "F", "nominal_thickness_nm_at_r²SCAN's_lattice": 0.68, "series": ["The (110) films of Ir (fcc), with F on the upper face", "Covers on the 0.68 nm (110) film of Ir (fcc)"], "about": "The ballistic conductance counts the channels that are open along the current, with the atoms at rest. It's the most that this perfect periodic structure could pass, with ideal contacts, and isn't a resistivity: a real line conducts far less once it's longer than a mean free path, and roughness can scatter its surface's states most.", "method": "Plane-wave PAW DFT in VASP, in r²SCAN, PBEsol, RPBE and PBEsol+SOC, at 450 eV, with the datasets F and Ir, about 13 Å of vacuum and no dipole correction. The structure is r²SCAN's, and in PBEsol and RPBE it's scaled evenly to that method's own bulk volume, without being relaxed again. PBEsol+SOC adds spin–orbit coupling to PBEsol's converged potential, without further self-consistency. The self-consistent run, which gives the work function, has a Gaussian smearing of 0.06 eV, and k-points that span 60 Å or more. In its fixed potential we took the bands and their slopes at 1804 k-points in r²SCAN, on a mesh that is 3 times as fine near the Fermi level. Our own script then continued each level linearly across its cell of that mesh, found the chemical potential at 300 K, and averaged the number of open channels over the electrons' energies. The bulk's values are calculated likewise, along the same direction. The nominal thickness is that of a layer that holds the conductor's atoms at the bulk's mean volume for an atom. The adsorption energy is over the bare film and half of a molecule of F2, at 0 K and with no zero-point energy, so a negative one binds. 1 fΩ m² is 10⁻¹⁵ Ω m², and one quantum is 77.5 µS.", "structure_found_by": "It's a flat cut through the crystal. It keeps r²SCAN's bulk lattice along its plane, in the shortest repeat. PBEsol relaxed all its atoms, both as cut and from a shaken start with no symmetry. The shaken one ended no lower, to within 4 meV, so r²SCAN then relaxed the other. Longer repeats and other packings weren't searched, so it needn't be the lowest form, and a real film might reconstruct or break up. One F atom in each repeat was then set on the upper face at 6 places in turn, and the whole film was shaken and relaxed in PBEsol. Those ended up to 0.31 eV apart, and r²SCAN relaxed the lowest, in any symmetry that it nearly had and that cost it no energy. It did the same for the next that was over 0.02 eV higher, and this is the lower of the two. Other coverages, other orders and starts beneath the face weren't tried. The cover has one atom in each repeat of the bare film, or 9.5 per nm². It's perfectly ordered, so it changes the bands but scatters nothing. Its atoms lie 2.7 Å apart, in rows that are 3.9 Å apart and run at 0° to [1-10] and 90° to [001]. r²SCAN's relaxation has 0.1 eV of smearing, and k-points that span 40 Å or more. With those it also tried a start with parallel moments and one with mixed signs. The cell is 0.019 eV lower with moments, so it was relaxed again with them, and the other methods start from those. Each method's final run also started from larger moments, whose state is taken, with no further relaxation, if it's over 3 meV lower. Another magnetic order may be lower still. The bare film, with which it's compared, is magnetic.", "tests": "Our sums gave free electrons' exact conductance within 1% in one, two and three dimensions, but they can miscount at a node or a small gap, usually upwards, unless the mesh there is very fine. Several metals' bulk conductances are within about 1% of those that a second code, our DFT code, gave by another method, and CoSi's and CuAl2's within 3%. A finer mesh moved most tested bulks' by at most about 1%. In seven films, of Cu, Ru, Mo, NiAl, MoP, CoSi and NbAs, a cutoff of 600 eV, 5 Å more vacuum, denser k-points or a finer mesh for the bands moved r²SCAN's conductance by at most 1.1%, its excess energy by 0.4% and its work function by 0.03 eV (0.7%). ", "lab_check": "The conductance hasn't been checked against measurements. The work functions missed our check, on 24 clean faces of ten elements, in films of 1.5 nm or more, against Derry, Kern and Worth's recommended values (as arXiv:1902.07811 quotes them). On average r²SCAN's were 0.28 eV (5.9%) off, PBEsol's 0.20 eV (4.2%) and RPBE's 0.41 eV (8.7%), mostly too low, where our mark was 5%. Their changes between faces were 38 to 43% off, against a mark of 35%, though about 89% had the right sign.", "doubts": ["Some of these results are doubtful; see the notes after them."], "results": {"r²SCAN": {"ballistic_conductance_along": {"[1-10]": {"in_quanta_of_2e2_over_h_per_nm_of_width": 10.8, "per_area_of_the_cross_section_per_fOhm_m2": 1.22, "the_bulk's_per_fOhm_m2": 2.01, "over_the_bulk's": 0.61, "over_the_bare_film's": 0.833, "quanta_with_the_chemical_potential_shifted_by_eV": {"-0.2": 13.0, "-0.1": 12.1, "+0.1": 11.3, "+0.2": 11.8}, "percent_in_the_up_spin": 52, "conductivity_over_the_bulk's_if_all_states_had_one_lifetime": 0.444}, "[001]": {"in_quanta_of_2e2_over_h_per_nm_of_width": 7.48, "per_area_of_the_cross_section_per_fOhm_m2": 0.851, "the_bulk's_per_fOhm_m2": 2.02, "over_the_bulk's": 0.421, "over_the_bare_film's": 0.651, "quanta_with_the_chemical_potential_shifted_by_eV": {"-0.2": 8.03, "-0.1": 7.97, "+0.1": 8.13, "+0.2": 7.9}, "percent_in_the_up_spin": 50, "conductivity_over_the_bulk's_if_all_states_had_one_lifetime": 0.194}}, "density_of_states_at_the_chemical_potential_per_eV_and_atom_of_the_conductor": 0.978, "the_bulk's_density_of_states": 0.876, "mean_of_the_two_faces'_work_functions_eV": 6.27, "adsorption_energy_eV_per_atom": -2.96, "moments_in_the_atoms'_spheres_muB": {"least": 0.01, "most": 0.58, "sum": 1.05}}, "PBEsol": {"lengths_scaled_by": 0.9951, "ballistic_conductance_along": {"[1-10]": {"in_quanta_of_2e2_over_h_per_nm_of_width": 13.7, "per_area_of_the_cross_section_per_fOhm_m2": 1.57, "the_bulk's_per_fOhm_m2": 2.04, "over_the_bulk's": 0.767, "over_the_bare_film's": 0.91, "quanta_with_the_chemical_potential_shifted_by_eV": {"-0.2": 10.2, "-0.1": 11.6, "+0.1": 13.3, "+0.2": 11.3}, "conductivity_over_the_bulk's_if_all_states_had_one_lifetime": 0.459}, "[001]": {"in_quanta_of_2e2_over_h_per_nm_of_width": 8.79, "per_area_of_the_cross_section_per_fOhm_m2": 1.0, "the_bulk's_per_fOhm_m2": 2.06, "over_the_bulk's": 0.488, "over_the_bare_film's": 0.691, "quanta_with_the_chemical_potential_shifted_by_eV": {"-0.2": 8.7, "-0.1": 9.39, "+0.1": 8.31, "+0.2": 7.87}, "conductivity_over_the_bulk's_if_all_states_had_one_lifetime": 0.209}}, "density_of_states_at_the_chemical_potential_per_eV_and_atom_of_the_conductor": 1.53, "the_bulk's_density_of_states": 0.895, "mean_of_the_two_faces'_work_functions_eV": 6.22, "adsorption_energy_eV_per_atom": -2.88, "moments_in_the_atoms'_spheres_muB": "none"}, "RPBE": {"lengths_scaled_by": 1.0091, "ballistic_conductance_along": {"[1-10]": {"in_quanta_of_2e2_over_h_per_nm_of_width": 13.4, "per_area_of_the_cross_section_per_fOhm_m2": 1.51, "the_bulk's_per_fOhm_m2": 1.99, "over_the_bulk's": 0.758, "over_the_bare_film's": 0.929, "quanta_with_the_chemical_potential_shifted_by_eV": {"-0.2": 10.4, "-0.1": 11.4, "+0.1": 12.9, "+0.2": 11.4}, "conductivity_over_the_bulk's_if_all_states_had_one_lifetime": 0.463}, "[001]": {"in_quanta_of_2e2_over_h_per_nm_of_width": 8.54, "per_area_of_the_cross_section_per_fOhm_m2": 0.963, "the_bulk's_per_fOhm_m2": 2.01, "over_the_bulk's": 0.479, "over_the_bare_film's": 0.708, "quanta_with_the_chemical_potential_shifted_by_eV": {"-0.2": 8.5, "-0.1": 9.21, "+0.1": 8.27, "+0.2": 7.94}, "conductivity_over_the_bulk's_if_all_states_had_one_lifetime": 0.207}}, "density_of_states_at_the_chemical_potential_per_eV_and_atom_of_the_conductor": 1.62, "the_bulk's_density_of_states": 0.967, "mean_of_the_two_faces'_work_functions_eV": 6.08, "adsorption_energy_eV_per_atom": -2.6, "moments_in_the_atoms'_spheres_muB": "none"}, "PBEsol+SOC": {"lengths_scaled_by": 0.9951, "ballistic_conductance_along": {"[1-10]": {"in_quanta_of_2e2_over_h_per_nm_of_width": 12.2, "per_area_of_the_cross_section_per_fOhm_m2": 1.39, "the_bulk's_per_fOhm_m2": 1.94, "over_the_bulk's": 0.716, "over_the_bare_film's": 1.04, "quanta_with_the_chemical_potential_shifted_by_eV": {"-0.2": 10.4, "-0.1": 10.6, "+0.1": 11.6, "+0.2": 10.7}, "conductivity_over_the_bulk's_if_all_states_had_one_lifetime": 0.428}, "[001]": {"in_quanta_of_2e2_over_h_per_nm_of_width": 8.17, "per_area_of_the_cross_section_per_fOhm_m2": 0.934, "the_bulk's_per_fOhm_m2": 1.95, "over_the_bulk's": 0.479, "over_the_bare_film's": 0.882, "quanta_with_the_chemical_potential_shifted_by_eV": {"-0.2": 7.91, "-0.1": 8.44, "+0.1": 7.38, "+0.2": 7.51}, "conductivity_over_the_bulk's_if_all_states_had_one_lifetime": 0.2}}, "density_of_states_at_the_chemical_potential_per_eV_and_atom_of_the_conductor": 1.51, "the_bulk's_density_of_states": 0.91}}, "agreement_on_the_conductance_per_area": {"[1-10]": {"range_across_methods_as_percent_of_their_mean": 24, "it_is": "below the bulk's in every method"}, "[001]": {"range_across_methods_as_percent_of_their_mean": 16, "it_is": "below the bulk's in every method"}}, "inside_the_film": {"about": "In r²SCAN. The shares of the conductance along [1-10] weigh each state by its projections on the atoms' spheres, which favour d orbitals.", "layers": 5, "spacings_of_the_top_layers_in_the_bulk_and_here_A": [[1.362, 1.221], [1.362, 1.387], [1.362, 1.511]], "the_cover": {"atoms_per_nm2": 9.5, "height_over_the_conductor's_highest_atom_A": 1.69, "bonds_within_1.25_times_its_shortest_A": {"Ir": [1.9]}, "percent_of_the_conductance": 2.3}, "percent_of_the_conductance_by_layer_from_the_top": [["Ir", 20.5], ["Ir", 18.5], ["Ir", 16.4], ["Ir", 19.2], ["Ir", 23.2]]}, "structure_in_r²SCAN": {"repeat_A": [[2.724, 0.0, 0.0], [0.0, 3.8524, 0.0]], "currents'_directions": {"[1-10]": [1.0, 0.0, 0.0], "[001]": [0.0, 1.0, 0.0]}, "atoms_A": [["Ir", 0.048, 0.023, 7.55], ["Ir", 1.41, 1.949, 8.678], ["Ir", 0.048, 0.009, 10.189], ["Ir", 1.41, 1.989, 11.576], ["Ir", 0.048, -0.004, 12.797], ["F", 0.048, 0.87, 14.486]], "their_moments_muB": [0.56, 0.25, 0.04, 0.04, 0.08, 0.01]}, "notes_on_the_results": {"doubts": ["It has moments in r²SCAN, unlike the bulk in these runs. r²SCAN tends to overestimate a metal's moments, so they may be too large or spurious.", "The methods differ by over half on the largest moment, which is part of their spread."]}, "run_times": ["r²SCAN relaxation of a bulk crystal, in VASP, 2 runs (1 atoms): 13 to 29 s each on 16 vCPUs (AMD EPYC).", "r²SCAN bands of a bulk crystal, in VASP (1 atoms): 200 s on 16 vCPUs (AMD EPYC).", "PBEsol relaxation of a bulk crystal, in VASP, 2 runs (1 atoms): 6 to 26 s each on 16 vCPUs (AMD EPYC).", "PBEsol bands of a bulk crystal, in VASP (1 atoms): 95 s on 16 vCPUs (AMD EPYC).", "RPBE relaxation of a bulk crystal, in VASP, 2 runs (1 atoms): 7 to 15 s each on 16 vCPUs (AMD EPYC).", "RPBE bands of a bulk crystal, in VASP (1 atoms): 379 s on 16 vCPUs (AMD EPYC).", "PBEsol bands with spin–orbit coupling of a bulk crystal, in VASP (1 atoms): 740 s on 16 vCPUs (AMD EPYC).", "PBEsol relaxation of a film, in VASP, 10 runs (5 to 6 atoms): 24 to 909 s each on 16 vCPUs (AMD EPYC, Intel Xeon).", "r²SCAN relaxation of a film, in VASP, 6 runs (5 to 6 atoms): 259 to 744 s each on 16 vCPUs (AMD EPYC, Intel Xeon).", "r²SCAN single point of a film, in VASP, 9 runs (5 to 6 atoms): 376 to 882 s each on 16 vCPUs (AMD EPYC).", "r²SCAN bands of a film, in VASP, 2 runs (5 to 6 atoms): 5,635 to 6,333 s each on 16 vCPUs (AMD EPYC).", "r²SCAN single point of a bulk crystal, in VASP (1 atoms): 80 s on 16 vCPUs (AMD EPYC).", "PBEsol bands of a film, in VASP, 2 runs (5 to 6 atoms): 2,188 to 3,460 s each on 16 vCPUs (Intel Xeon).", "PBEsol single point of a film, in VASP, 3 runs (5 to 6 atoms): 117 to 199 s each on 16 vCPUs (AMD EPYC, Intel Xeon).", "PBEsol single point of a bulk crystal, in VASP (1 atoms): 35 s on 16 vCPUs (Intel Xeon).", "RPBE bands of a film, in VASP, 2 runs (5 to 6 atoms): 1,730 to 2,094 s each on 16 vCPUs (AMD EPYC).", "RPBE single point of a film, in VASP, 3 runs (5 to 6 atoms): 152 to 178 s each on 16 vCPUs (AMD EPYC).", "RPBE single point of a bulk crystal, in VASP (1 atoms): 23 s on 16 vCPUs (Intel Xeon).", "PBEsol bands with spin–orbit coupling of a film, in VASP, 2 runs (5 to 6 atoms): 4,944 to 6,158 s each on 16 vCPUs (AMD EPYC).", "r²SCAN relaxation of a molecule, in VASP, 2 runs (2 atoms): 22 to 31 s each on 16 vCPUs (AMD EPYC).", "r²SCAN single point of a molecule, in VASP (2 atoms): 42 s on 16 vCPUs (AMD EPYC).", "PBEsol relaxation of a molecule, in VASP, 2 runs (2 atoms): 6 to 47 s each on 16 vCPUs (AMD EPYC).", "PBEsol single point of a molecule, in VASP (2 atoms): 12 s on 16 vCPUs (AMD EPYC).", "RPBE relaxation of a molecule, in VASP, 2 runs (2 atoms): 8 to 17 s each on 16 vCPUs (AMD EPYC).", "RPBE single point of a molecule, in VASP (2 atoms): 12 s on 16 vCPUs (AMD EPYC)."]}